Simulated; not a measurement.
{"material": "In on InP(110)", "family": "semiconductors under one contact", "design": {"semiconductor": "InP", "face": "(110)", "contact": "In"}, "name": "In on InP(110)", "semiconductor": "InP", "semiconductor_face": "(110)", "contact": "In", "contact_structure": "body-centred tetragonal", "contact_space_group": "I4/mmm", "spin": "none, so any magnetic order is left out", "terminating_element": null, "segregated_element": null, "method": "Periodic cells of alternating semiconductor and contact, each with two interfaces and its own orientation of the contact, which takes the strain. The learned potential PET-MAD chose each cell's endings and arrangement. Our DFT code then relaxed all but the semiconductor's middle in r²SCAN (PAW, 480 eV). A barrier joins r²SCAN's Fermi level to the bulk's HSE06 band edges through the electrostatic potential in that middle, with spin–orbit coupling in the valence edge. It and the interface energy are means of the cell's two interfaces. The interface energy is against the bulk semiconductor and the strained contact, whose strain energy is the learned potential's, at the chemical potentials given, and against the pure element for any added atoms. A relaxation has settled once its forces are under 0.12 eV/Å and the next step promises under 0.03 eV, or once they are under 0.35 eV/Å and two steps have gained under 0.03 eV.", "check_against_measurements": {"summary": "The calculated electron barriers were compared with 84 published values, for cleanly laid metals and a few silicides on 16 semiconductors, and their difference between two semiconductors under one contact was 0.42 eV off (root mean square), or 0.38 eV without two partly finished cases. Diamond, SiC, GaN and ZnO were then set aside, as their barriers had been 0.6 to 1.2 eV off in separate checks of changing the contact, and on the other eleven it was 0.30 eV off, against 0.58 eV for predicting none, with barriers that were 0.16 eV too low on average, and nearly 0.4 eV on ZnS, ZnTe and CdTe. The difference between two contacts on one III–V crystal was worse than predicting none, and so was that between two nitrides or other such compounds on Si or Ge. On Ge, counting a later comparison, six of the seven contacts that were calculated under 0.35 eV measure 0.49 to 0.60. The ordered alloys, InAs, GaSb, AlSb, AlP, BP, BAs, BeTe, CdSe, the polar faces of CdS, compound contacts on any of these but Si and Ge, hole barriers, interface energies and the effect of changing the face are unchecked.", "properties": {"electron barrier": {"bar": "missed, with an error in a change of 0.42 eV, against a bar of 0.40 and 1.50 for predicting no change, once two partly finished cases are counted", "least_change_taken_as_resolved": "0.45 eV"}}, "failed": {"a barrier's change between two contacts on one III–V crystal": "an error in a change of 0.22 eV, against a bar of 0.40 and 0.17 for predicting no change", "a barrier's change between two nitrides or other such compounds on Si or Ge": "an error in a change of 0.36 eV, against a bar of 0.40 and 0.26 for predicting no change"}}, "notes": ["every interface is clean and at 0 K; the search lets the outer 3 to 4 Å of each crystal mix, which for a reactive metal can take up most or all of the contact, as that may be only 11 Å thick", "the search is short and can miss the lowest arrangement, and the barriers have no image lowering or band bending", "the k-mesh is shifted to leave out the zone's centre, so states at a band's very edge aren't sampled; a negative barrier means that the Fermi level lies in the band, and its size is rough", "VASP supplied the band edges' small steps from the k-mesh to the true extrema, and the spin–orbit shift"], "caution": "Some of these results are doubtful; see the notes after them.", "electron_barrier_eV": 0.45, "hole_barrier_eV": 0.88, "hse06_band_gap_eV": 1.34, "interface_energy_J_per_m2": 0.41, "values_are": "means over the cells", "cells_without_a_result": 0, "barrier_standard_error_eV": 0.07, "barrier_standard_error_is": "from the 0.14 eV by which such a contact's cells usually scatter", "chemical_potentials_against_the_elements_eV": {"In": 0.0, "P": -0.76}, "cells": [{"contact_face": "(001)", "contact_strains_percent": [5.1, -0.9], "area_angstrom2": 98.6, "formula": "In100P48", "electron_barrier_eV": 0.47, "hole_barrier_eV": 0.87, "interface_energy_J_per_m2": 0.4, "k_mesh": [4, 2, 1], "largest_force_eV_per_angstrom": 0.043, "relaxation_settled": true, "thickest_mixed_layer_angstrom": 0.0, "contact_atoms": 52, "contact_atoms_over_3.6_angstrom_from_the_semiconductors": 36, "structure_from_the_learned_potential": {"lattice_angstrom": [[4.174, 5.904, 0.0], [-12.523, 5.904, 0.0], [1.279, 0.238, 39.842]], "species": ["In", "In", "In", "In", "In", "In", "In", "In", "In", "In", "In", "In", "In", "In", "In", "In", "In", "P", "In", "In", "P", "In", "P", "P", "In", "P", "In", "In", "P", "P", "In", "P", "In", "P", "P", "P", "In", "In", "In", "P", "In", "In", "In", "In", "In", "P", "P", "P", "P", "In", "In", "In", "In", "P", "P", "P", "P", "In", "In", "In", "In", "P", "P", "P", "P", "In", "In", "In", "In", "P", "P", "P", "P", "In", "In", "In", "In", "P", "P", "P", "P", "In", "In", "In", "In", "P", "P", "P", "P", "In", "In", "In", "P", "In", "P", "P", "P", "P", "In", "P", "In", "In", "P", "In", "P", "P", "In", "P", "In", "In", "P", "P", "In", "In", "In", "In", "In", "In", "In", "In", "In", "In", "In", "In", "In", "In", "In", "In", "In", "In", "In", "In", "In", "In", "In", "In", "In", "In", "In", "In", "In", "In", "In", "In", "In", "In", "In", "In"], "cartesian_positions_angstrom": [[-8.04, 10.788, -16.944], [2.032, 4.29, -18.712], [-1.989, 5.615, -16.212], [-5.392, 6.162, -15.901], [-3.748, 8.726, -16.156], [-2.668, 0.137, -16.174], [-8.87, 6.833, -15.589], [-0.704, 8.353, -15.881], [-11.994, 7.61, -15.37], [-0.041, 4.522, -14.099], [-6.59, 8.048, -13.965], [-3.828, 4.603, -13.968], [-8.984, 4.505, -13.928], [-7.842, 10.771, -14.029], [2.546, 2.974, -13.546], [-2.108, 2.266, -13.993], [-6.416, 3.269, -13.276], [-6.29, 7.322, -11.5], [-4.184, 5.882, -11.475], [0.001, 5.843, -11.566], [-2.079, 7.387, -11.444], [-8.331, 5.797, -11.435], [-10.33, 7.455, -11.432], [-2.095, 1.459, -11.53], [-8.29, 11.915, -11.469], [-0.004, 4.442, -9.414], [-6.281, 8.85, -9.428], [2.119, 3.023, -9.374], [-4.169, 4.426, -9.38], [-8.342, 4.377, -9.335], [-2.084, 2.957, -9.438], [-8.314, 10.392, -9.409], [-2.067, 8.837, -9.347], [-6.265, 7.377, -7.324], [-10.424, 7.407, -7.311], [-2.082, 1.484, -7.331], [0.011, 5.899, -7.308], [-4.175, 5.906, -7.297], [-8.356, 5.911, -7.291], [-2.076, 7.359, -7.279], [-8.334, 11.831, -7.293], [-6.262, 8.855, -5.218], [-6.262, 2.952, -5.218], [-10.436, 8.855, -5.218], [-2.087, 2.952, -5.218], [-8.349, 4.428, -5.218], [-4.174, 4.428, -5.218], [-8.349, 10.331, -5.218], [0.0, 4.428, -5.218], [-8.349, 5.904, -3.131], [-4.174, 5.904, -3.131], [-12.524, 5.904, -3.131], [0.0, 5.904, -3.131], [-6.262, 7.38, -3.131], [-2.087, 7.38, -3.131], [-10.436, 7.38, -3.131], [-2.087, 1.476, -3.131], [-6.262, 8.855, -1.044], [-6.262, 2.952, -1.044], [-10.436, 8.855, -1.044], [-2.087, 2.952, -1.044], [-8.349, 4.428, -1.044], [-4.174, 4.428, -1.044], [-8.349, 10.331, -1.044], [0.0, 4.428, -1.044], [-8.349, 5.904, 1.044], [-4.174, 5.904, 1.044], [-12.524, 5.904, 1.044], [0.0, 5.904, 1.044], [-6.262, 7.38, 1.044], [-2.087, 7.38, 1.044], [-10.436, 7.38, 1.044], [-2.087, 1.476, 1.044], [-6.262, 8.855, 3.131], [-6.262, 2.952, 3.131], [-10.436, 8.855, 3.131], [-2.087, 2.952, 3.131], [-8.349, 4.428, 3.131], [-4.174, 4.428, 3.131], [-8.349, 10.331, 3.131], [0.0, 4.428, 3.131], [-8.349, 5.904, 5.218], [-4.174, 5.904, 5.218], [-12.524, 5.904, 5.218], [0.0, 5.904, 5.218], [-6.262, 7.38, 5.218], [-2.087, 7.38, 5.218], [-10.436, 7.38, 5.218], [-2.087, 1.476, 5.218], [-2.063, 2.96, 7.307], [2.066, 2.942, 7.308], [-2.089, 8.868, 7.293], [-4.164, 4.418, 7.283], [-6.294, 8.85, 7.309], [-8.376, 10.327, 7.327], [-8.37, 4.406, 7.289], [0.008, 4.454, 7.317], [-10.475, 7.31, 9.364], [0.013, 5.982, 9.377], [-6.293, 7.339, 9.381], [-4.164, 5.938, 9.325], [4.125, 5.86, 9.452], [-2.091, 7.428, 9.402], [-8.378, 5.862, 9.38], [-2.064, 1.528, 9.436], [0.054, 4.506, 11.427], [-10.498, 8.762, 11.447], [-8.401, 10.219, 11.522], [-6.309, 8.718, 11.531], [-2.048, 3.022, 11.538], [-4.174, 4.434, 11.366], [-8.421, 4.371, 11.459], [-2.109, 8.852, 11.545], [-3.932, 5.942, 13.377], [0.489, 5.754, 13.632], [-8.792, 10.975, 13.976], [-11.148, 7.411, 13.892], [-8.803, 5.719, 13.605], [-1.642, 1.933, 14.132], [-1.722, 7.677, 14.09], [-6.393, 7.408, 14.116], [-1.822, 4.704, 15.434], [-4.194, 9.052, 15.485], [1.534, 3.787, 15.811], [-7.914, 6.044, 16.58], [-5.078, 5.156, 15.992], [-7.522, 9.345, 16.112], [-5.284, 2.336, 16.861], [-2.276, 1.878, 17.023], [1.651, 0.74, 16.799], [-6.579, 3.654, 19.227], [-3.182, 6.378, 17.942], [-3.25, 3.633, 19.322], [-9.537, 3.678, 18.302], [-6.05, 6.653, 19.083], [3.302, 5.259, 18.11], [-8.786, 8.149, 18.873], [-0.023, 5.439, 17.909], [0.056, 2.597, 18.897], [-8.073, 5.196, 21.735], [-4.004, 7.833, 21.211], [-4.873, 4.618, 21.694], [1.862, -0.033, 19.933], [-7.014, 8.225, 21.624], [-2.821, 0.811, 20.577], [1.326, 2.428, 21.651], [-5.748, 0.206, 20.662], [-1.504, 3.279, 21.936]]}, "structure_relaxed_in_r2scan": {"lattice_angstrom": [[4.174, 5.904, 0.0], [-12.523, 5.904, 0.0], [1.186, 0.489, 40.283]], "species": ["In", "In", "In", "In", "In", "In", "In", "In", "In", "In", "In", "In", "In", "In", "In", "In", "In", "P", "In", "In", "P", "In", "P", "P", "In", "P", "In", "In", "P", "P", "In", "P", "In", "P", "P", "P", "In", "In", "In", "P", "In", "In", "In", "In", "In", "P", "P", "P", "P", "In", "In", "In", "In", "P", "P", "P", "P", "In", "In", "In", "In", "P", "P", "P", "P", "In", "In", "In", "In", "P", "P", "P", "P", "In", "In", "In", "In", "P", "P", "P", "P", "In", "In", "In", "In", "P", "P", "P", "P", "In", "In", "In", "P", "In", "P", "P", "P", "P", "In", "P", "In", "In", "P", "In", "P", "P", "In", "P", "In", "In", "P", "P", "In", "In", "In", "In", "In", "In", "In", "In", "In", "In", "In", "In", "In", "In", "In", "In", "In", "In", "In", "In", "In", "In", "In", "In", "In", "In", "In", "In", "In", "In", "In", "In", "In", "In", "In", "In"], "cartesian_positions_angstrom": [[-7.822, 10.54, -17.034], [1.97, 4.208, -18.622], [-2.214, 5.452, -16.423], [-5.491, 6.171, -15.931], [-3.635, 8.63, -16.188], [-2.242, -0.102, -16.002], [-8.844, 6.908, -15.648], [-0.499, 8.017, -15.868], [-11.981, 7.706, -15.545], [-0.235, 4.73, -14.19], [-6.572, 8.096, -13.953], [-3.87, 4.594, -14.023], [-8.896, 4.536, -14.0], [-7.901, 10.824, -14.089], [2.418, 3.026, -13.579], [-2.046, 2.257, -13.993], [-6.365, 3.126, -13.379], [-6.303, 7.311, -11.503], [-4.202, 5.851, -11.488], [-0.022, 5.863, -11.579], [-2.119, 7.378, -11.442], [-8.392, 5.829, -11.469], [-10.379, 7.492, -11.446], [-2.101, 1.469, -11.529], [-8.296, 11.908, -11.467], [-0.011, 4.46, -9.422], [-6.284, 8.84, -9.43], [2.105, 3.034, -9.363], [-4.185, 4.419, -9.375], [-8.372, 4.4, -9.358], [-2.086, 2.967, -9.432], [-8.315, 10.384, -9.406], [-2.099, 8.851, -9.357], [-6.273, 7.381, -7.322], [-10.428, 7.409, -7.311], [-2.084, 1.488, -7.331], [0.002, 5.906, -7.313], [-4.184, 5.906, -7.301], [-8.36, 5.907, -7.3], [-2.091, 7.37, -7.287], [-8.336, 11.83, -7.298], [-6.262, 8.855, -5.218], [-6.262, 2.952, -5.218], [-10.436, 8.855, -5.218], [-2.087, 2.952, -5.218], [-8.349, 4.428, -5.218], [-4.174, 4.428, -5.218], [-8.349, 10.331, -5.218], [0.0, 4.428, -5.218], [-8.349, 5.904, -3.131], [-4.174, 5.904, -3.131], [-12.524, 5.904, -3.131], [0.0, 5.904, -3.131], [-6.262, 7.38, -3.131], [-2.087, 7.38, -3.131], [-10.436, 7.38, -3.131], [-2.087, 1.476, -3.131], [-6.262, 8.855, -1.044], [-6.262, 2.952, -1.044], [-10.436, 8.855, -1.044], [-2.087, 2.952, -1.044], [-8.349, 4.428, -1.044], [-4.174, 4.428, -1.044], [-8.349, 10.331, -1.044], [0.0, 4.428, -1.044], [-8.349, 5.904, 1.044], [-4.174, 5.904, 1.044], [-12.524, 5.904, 1.044], [0.0, 5.904, 1.044], [-6.262, 7.38, 1.044], [-2.087, 7.38, 1.044], [-10.436, 7.38, 1.044], [-2.087, 1.476, 1.044], [-6.262, 8.855, 3.131], [-6.262, 2.952, 3.131], [-10.436, 8.855, 3.131], [-2.087, 2.952, 3.131], [-8.349, 4.428, 3.131], [-4.174, 4.428, 3.131], [-8.349, 10.331, 3.131], [0.0, 4.428, 3.131], [-8.349, 5.904, 5.218], [-4.174, 5.904, 5.218], [-12.524, 5.904, 5.218], [0.0, 5.904, 5.218], [-6.262, 7.38, 5.218], [-2.087, 7.38, 5.218], [-10.436, 7.38, 5.218], [-2.087, 1.476, 5.218], [-2.062, 2.95, 7.319], [2.07, 2.94, 7.308], [-2.085, 8.873, 7.292], [-4.155, 4.417, 7.275], [-6.283, 8.862, 7.3], [-8.375, 10.327, 7.316], [-8.36, 4.418, 7.292], [0.009, 4.449, 7.311], [-10.475, 7.314, 9.357], [0.016, 5.965, 9.369], [-6.275, 7.353, 9.357], [-4.146, 5.949, 9.3], [4.128, 5.86, 9.434], [-2.074, 7.432, 9.391], [-8.366, 5.884, 9.377], [-2.064, 1.522, 9.453], [0.055, 4.501, 11.438], [-10.5, 8.744, 11.457], [-8.393, 10.196, 11.474], [-6.254, 8.752, 11.493], [-2.062, 3.027, 11.557], [-4.152, 4.484, 11.366], [-8.387, 4.418, 11.465], [-2.082, 8.904, 11.502], [-3.912, 5.996, 13.398], [0.559, 5.882, 13.565], [-8.753, 11.065, 13.878], [-10.983, 7.402, 13.967], [-8.711, 5.505, 13.779], [-1.541, 2.084, 14.284], [-1.64, 7.801, 14.106], [-6.419, 7.522, 14.113], [-1.75, 4.892, 15.393], [-4.184, 9.043, 15.631], [1.586, 3.904, 15.705], [-7.65, 6.395, 16.814], [-5.468, 4.778, 15.598], [-7.483, 9.58, 16.134], [-5.522, 2.095, 17.191], [-2.365, 1.963, 17.223], [1.887, 0.713, 16.905], [-6.475, 3.721, 19.59], [-3.543, 5.901, 17.761], [-3.311, 3.609, 19.708], [-9.346, 3.678, 18.399], [-6.062, 6.79, 19.418], [3.221, 5.243, 18.268], [-8.866, 8.24, 19.174], [0.002, 5.219, 17.96], [0.24, 2.37, 18.941], [-8.051, 5.256, 22.026], [-4.016, 7.861, 21.52], [-4.786, 4.703, 22.157], [1.741, -0.297, 20.16], [-7.102, 8.296, 21.906], [-2.952, 0.714, 20.54], [1.316, 2.304, 21.83], [-5.865, 0.139, 20.811], [-1.564, 3.11, 22.162]]}}, {"contact_face": "(110)", "contact_strains_percent": [-0.9, -3.6], "area_angstrom2": 98.6, "formula": "In100P48", "electron_barrier_eV": 0.46, "hole_barrier_eV": 0.88, "interface_energy_J_per_m2": 0.39, "k_mesh": [4, 2, 1], "largest_force_eV_per_angstrom": 0.064, "relaxation_settled": true, "thickest_mixed_layer_angstrom": 0.0, "contact_atoms": 52, "contact_atoms_over_3.6_angstrom_from_the_semiconductors": 36, "structure_from_the_learned_potential": {"lattice_angstrom": [[4.174, 5.904, 0.0], [-12.523, 5.904, 0.0], [2.55, -1.328, 39.693]], "species": ["In", "In", "In", "In", "In", "In", "In", "In", "In", "In", "In", "In", "In", "In", "In", "In", "In", "P", "In", "P", "In", "In", "P", "In", "P", "P", "In", "In", "P", "P", "In", "P", "In", "P", "P", "In", "In", "P", "P", "In", "In", "In", "In", "In", "In", "P", "P", "P", "P", "In", "In", "In", "In", "P", "P", "P", "P", "In", "In", "In", "In", "P", "P", "P", "P", "In", "In", "In", "In", "P", "P", "P", "P", "In", "In", "In", "In", "P", "P", "P", "P", "In", "In", "In", "In", "P", "P", "P", "P", "In", "In", "P", "P", "In", "In", "P", "P", "In", "P", "In", "P", "P", "In", "In", "P", "P", "In", "P", "P", "In", "In", "In", "P", "In", "In", "In", "In", "In", "In", "In", "In", "In", "In", "In", "In", "In", "In", "In", "In", "In", "In", "In", "In", "In", "In", "In", "In", "In", "In", "In", "In", "In", "In", "In", "In", "In", "In", "In"], "cartesian_positions_angstrom": [[-4.171, 3.934, -16.96], [-7.722, 4.223, -17.53], [2.614, 5.914, -16.119], [-10.627, 5.009, -16.413], [-6.158, 6.105, -15.768], [0.498, 2.236, -15.703], [-0.516, 6.898, -15.964], [-9.006, 7.549, -15.281], [-3.562, 7.692, -15.469], [-8.309, 4.626, -14.132], [-2.398, 2.13, -14.09], [-0.704, 4.662, -14.121], [-8.309, 10.464, -14.05], [-3.727, 4.854, -14.095], [-1.61, 8.794, -13.491], [-6.234, 8.43, -13.824], [1.768, 3.294, -13.162], [-2.104, 1.462, -11.572], [-8.339, 5.918, -11.561], [-10.472, 7.374, -11.4], [-8.382, 11.761, -11.524], [0.073, 5.771, -11.48], [-1.981, 7.367, -11.397], [-4.13, 5.955, -11.491], [-6.234, 7.397, -11.478], [-8.337, 4.461, -9.434], [-2.101, 2.939, -9.457], [-2.063, 8.902, -9.37], [0.008, 4.381, -9.353], [-8.357, 10.335, -9.393], [-10.422, 8.828, -9.316], [-4.148, 4.465, -9.413], [-6.252, 8.895, -9.4], [-2.095, 1.484, -7.337], [-2.078, 7.396, -7.307], [-8.327, 5.901, -7.308], [-0.004, 5.909, -7.299], [-6.249, 7.391, -7.324], [-10.428, 7.342, -7.263], [4.16, 5.904, -7.301], [-4.16, 5.918, -7.298], [-6.262, 8.855, -5.218], [-6.262, 2.952, -5.218], [-10.436, 8.855, -5.218], [-2.087, 2.952, -5.218], [-8.349, 4.428, -5.218], [-4.174, 4.428, -5.218], [-8.349, 10.331, -5.218], [0.0, 4.428, -5.218], [-8.349, 5.904, -3.131], [-4.174, 5.904, -3.131], [-12.524, 5.904, -3.131], [0.0, 5.904, -3.131], [-6.262, 7.38, -3.131], [-2.087, 7.38, -3.131], [-10.436, 7.38, -3.131], [-2.087, 1.476, -3.131], [-6.262, 8.855, -1.044], [-6.262, 2.952, -1.044], [-10.436, 8.855, -1.044], [-2.087, 2.952, -1.044], [-8.349, 4.428, -1.044], [-4.174, 4.428, -1.044], [-8.349, 10.331, -1.044], [0.0, 4.428, -1.044], [-8.349, 5.904, 1.044], [-4.174, 5.904, 1.044], [-12.524, 5.904, 1.044], [0.0, 5.904, 1.044], [-6.262, 7.38, 1.044], [-2.087, 7.38, 1.044], [-10.436, 7.38, 1.044], [-2.087, 1.476, 1.044], [-6.262, 8.855, 3.131], [-6.262, 2.952, 3.131], [-10.436, 8.855, 3.131], [-2.087, 2.952, 3.131], [-8.349, 4.428, 3.131], [-4.174, 4.428, 3.131], [-8.349, 10.331, 3.131], [0.0, 4.428, 3.131], [-8.349, 5.904, 5.218], [-4.174, 5.904, 5.218], [-12.524, 5.904, 5.218], [0.0, 5.904, 5.218], [-6.262, 7.38, 5.218], [-2.087, 7.38, 5.218], [-10.436, 7.38, 5.218], [-2.087, 1.476, 5.218], [-2.088, 8.868, 7.291], [2.075, 2.947, 7.3], [-8.357, 10.314, 7.289], [-8.344, 4.436, 7.324], [-2.106, 2.952, 7.302], [-6.261, 8.861, 7.311], [-4.182, 4.44, 7.296], [-0.014, 4.418, 7.312], [-8.33, 5.922, 9.415], [-2.09, 7.392, 9.384], [-8.368, 11.78, 9.37], [-10.448, 7.336, 9.357], [-2.112, 1.436, 9.371], [-4.197, 5.96, 9.348], [-0.033, 5.888, 9.408], [-6.275, 7.443, 9.452], [-8.332, 4.47, 11.526], [-2.102, 8.867, 11.471], [-4.169, 4.436, 11.368], [-8.428, 10.323, 11.467], [-2.111, 2.874, 11.469], [-10.453, 8.724, 11.488], [-6.269, 8.904, 11.586], [-0.011, 4.317, 11.441], [-0.389, 0.137, 13.437], [-8.095, 5.506, 13.894], [-4.039, 5.854, 13.472], [-1.799, 7.597, 14.024], [-10.391, 7.387, 13.974], [-2.81, 1.745, 14.044], [-0.148, 5.146, 13.851], [-6.187, 7.757, 14.213], [-5.748, 4.253, 15.383], [-6.483, 10.566, 15.354], [2.625, 5.554, 16.219], [-2.501, 4.233, 15.595], [-8.022, 4.34, 17.297], [0.604, 3.155, 15.835], [-8.72, 8.607, 16.089], [-5.485, 7.518, 17.104], [-2.179, 6.93, 16.971], [-4.459, 4.821, 18.069], [-3.097, 8.064, 19.547], [-6.147, 8.855, 19.825], [-9.578, 9.989, 19.099], [-0.034, 4.885, 18.359], [-8.335, 7.098, 18.625], [-10.937, 5.467, 18.229], [-0.377, 1.755, 18.235], [-3.448, 1.821, 17.299], [-2.123, 5.865, 21.391], [-6.475, 4.985, 20.339], [-9.403, 5.557, 21.145], [-8.315, 12.184, 21.075], [0.875, 6.514, 20.866], [-4.976, 7.032, 21.926], [-8.54, 8.53, 21.692], [1.028, 3.435, 21.523], [-2.433, 3.388, 19.789]]}, "structure_relaxed_in_r2scan": {"lattice_angstrom": [[4.174, 5.904, 0.0], [-12.523, 5.904, 0.0], [2.639, -1.282, 40.221]], "species": ["In", "In", "In", "In", "In", "In", "In", "In", "In", "In", "In", "In", "In", "In", "In", "In", "In", "P", "In", "P", "In", "In", "P", "In", "P", "P", "In", "In", "P", "P", "In", "P", "In", "P", "P", "In", "In", "P", "P", "In", "In", "In", "In", "In", "In", "P", "P", "P", "P", "In", "In", "In", "In", "P", "P", "P", "P", "In", "In", "In", "In", "P", "P", "P", "P", "In", "In", "In", "In", "P", "P", "P", "P", "In", "In", "In", "In", "P", "P", "P", "P", "In", "In", "In", "In", "P", "P", "P", "P", "In", "In", "P", "P", "In", "In", "P", "P", "In", "P", "In", "P", "P", "In", "In", "P", "P", "In", "P", "P", "In", "In", "In", "P", "In", "In", "In", "In", "In", "In", "In", "In", "In", "In", "In", "In", "In", "In", "In", "In", "In", "In", "In", "In", "In", "In", "In", "In", "In", "In", "In", "In", "In", "In", "In", "In", "In", "In", "In"], "cartesian_positions_angstrom": [[-4.015, 3.929, -17.163], [-7.596, 4.294, -18.022], [2.746, 6.074, -16.115], [-10.665, 5.014, -16.536], [-6.085, 6.029, -15.92], [0.419, 2.547, -15.927], [-0.51, 6.944, -15.965], [-9.016, 7.647, -15.507], [-3.713, 8.022, -15.683], [-8.399, 4.802, -14.189], [-2.437, 2.151, -14.016], [-0.674, 4.676, -14.073], [-8.234, 10.56, -14.061], [-3.777, 4.896, -14.212], [-1.686, 8.736, -13.581], [-6.3, 8.392, -13.87], [1.89, 3.203, -13.278], [-2.123, 1.418, -11.536], [-8.354, 5.882, -11.537], [-10.481, 7.362, -11.422], [-8.378, 11.741, -11.485], [-0.011, 5.792, -11.474], [-2.041, 7.398, -11.424], [-4.136, 5.899, -11.535], [-6.241, 7.368, -11.513], [-8.352, 4.445, -9.41], [-2.114, 2.928, -9.442], [-2.074, 8.898, -9.373], [-0.013, 4.378, -9.356], [-8.362, 10.306, -9.375], [-10.443, 8.822, -9.335], [-4.157, 4.453, -9.414], [-6.255, 8.863, -9.418], [-2.097, 1.474, -7.326], [-2.082, 7.393, -7.306], [-8.338, 5.9, -7.308], [-0.008, 5.901, -7.306], [-6.254, 7.384, -7.322], [-10.438, 7.351, -7.268], [4.162, 5.897, -7.306], [-4.163, 5.91, -7.31], [-6.262, 8.855, -5.218], [-6.262, 2.952, -5.218], [-10.436, 8.855, -5.218], [-2.087, 2.952, -5.218], [-8.349, 4.428, -5.218], [-4.174, 4.428, -5.218], [-8.349, 10.331, -5.218], [0.0, 4.428, -5.218], [-8.349, 5.904, -3.131], [-4.174, 5.904, -3.131], [-12.524, 5.904, -3.131], [0.0, 5.904, -3.131], [-6.262, 7.38, -3.131], [-2.087, 7.38, -3.131], [-10.436, 7.38, -3.131], [-2.087, 1.476, -3.131], [-6.262, 8.855, -1.044], [-6.262, 2.952, -1.044], [-10.436, 8.855, -1.044], [-2.087, 2.952, -1.044], [-8.349, 4.428, -1.044], [-4.174, 4.428, -1.044], [-8.349, 10.331, -1.044], [0.0, 4.428, -1.044], [-8.349, 5.904, 1.044], [-4.174, 5.904, 1.044], [-12.524, 5.904, 1.044], [0.0, 5.904, 1.044], [-6.262, 7.38, 1.044], [-2.087, 7.38, 1.044], [-10.436, 7.38, 1.044], [-2.087, 1.476, 1.044], [-6.262, 8.855, 3.131], [-6.262, 2.952, 3.131], [-10.436, 8.855, 3.131], [-2.087, 2.952, 3.131], [-8.349, 4.428, 3.131], [-4.174, 4.428, 3.131], [-8.349, 10.331, 3.131], [0.0, 4.428, 3.131], [-8.349, 5.904, 5.218], [-4.174, 5.904, 5.218], [-12.524, 5.904, 5.218], [0.0, 5.904, 5.218], [-6.262, 7.38, 5.218], [-2.087, 7.38, 5.218], [-10.436, 7.38, 5.218], [-2.087, 1.476, 5.218], [-2.094, 8.855, 7.304], [2.065, 2.955, 7.294], [-8.369, 10.326, 7.295], [-8.353, 4.427, 7.302], [-2.109, 2.941, 7.311], [-6.276, 8.869, 7.294], [-4.187, 4.428, 7.285], [-0.026, 4.419, 7.31], [-8.351, 5.918, 9.375], [-2.1, 7.386, 9.396], [-8.39, 11.805, 9.374], [-10.461, 7.35, 9.349], [-2.14, 1.439, 9.38], [-4.199, 5.941, 9.33], [-0.05, 5.872, 9.414], [-6.286, 7.415, 9.392], [-8.362, 4.441, 11.459], [-2.118, 8.837, 11.513], [-4.197, 4.437, 11.37], [-8.448, 10.359, 11.478], [-2.159, 2.858, 11.505], [-10.476, 8.769, 11.456], [-6.319, 8.906, 11.477], [-0.063, 4.331, 11.469], [-0.264, -0.104, 13.678], [-8.152, 5.582, 13.746], [-3.958, 5.992, 13.361], [-1.782, 7.773, 14.218], [-10.389, 7.511, 13.98], [-2.654, 1.736, 14.141], [-0.207, 5.245, 13.859], [-6.204, 7.79, 14.103], [-5.818, 4.618, 15.357], [-6.289, 10.525, 15.343], [2.537, 5.589, 16.416], [-2.624, 4.397, 15.604], [-7.936, 4.172, 17.417], [0.585, 3.225, 15.889], [-8.655, 8.663, 16.114], [-5.608, 7.497, 17.088], [-2.247, 7.077, 17.216], [-4.421, 4.857, 18.196], [-3.007, 7.963, 19.974], [-6.052, 8.819, 19.881], [-9.656, 9.73, 19.369], [-0.038, 4.981, 18.594], [-8.47, 6.971, 18.654], [-11.099, 5.237, 18.164], [-0.285, 1.823, 18.31], [-3.452, 1.926, 17.379], [-1.897, 5.765, 21.712], [-6.605, 5.032, 20.475], [-9.502, 5.681, 21.526], [-8.259, 12.245, 21.058], [1.151, 6.315, 21.304], [-4.966, 6.899, 22.15], [-8.003, 8.707, 22.106], [1.486, 3.219, 22.156], [-2.439, 3.289, 20.01]]}}, {"contact_face": "(101)", "contact_strains_percent": [-1.0, -3.5], "area_angstrom2": 73.9, "formula": "In74P36", "electron_barrier_eV": 0.38, "hole_barrier_eV": 0.95, "interface_energy_J_per_m2": 0.45, "k_mesh": [4, 2, 1], "largest_force_eV_per_angstrom": 0.08, "relaxation_settled": true, "thickest_mixed_layer_angstrom": 0.0, "contact_atoms": 38, "contact_atoms_over_3.6_angstrom_from_the_semiconductors": 26, "structure_from_the_learned_potential": {"lattice_angstrom": [[0.0, 5.904, 0.0], [-12.523, 0.0, 0.0], [-1.801, -0.184, 39.386]], "species": ["In", "In", "In", "In", "In", "In", "In", "In", "In", "In", "In", "In", "In", "In", "In", "In", "In", "P", "P", "P", "In", "P", "P", "In", "In", "P", "In", "P", "In", "In", "P", "P", "In", "In", "In", "In", "P", "P", "P", "In", "In", "In", "P", "P", "P", "In", "In", "In", "P", "P", "P", "In", "In", "In", "P", "P", "P", "In", "In", "In", "P", "P", "P", "In", "In", "In", "P", "P", "P", "In", "P", "P", "In", "In", "P", "In", "In", "P", "In", "P", "P", "In", "P", "P", "P", "In", "In", "In", "In", "In", "In", "In", "In", "In", "In", "In", "In", "In", "In", "In", "In", "In", "In", "In", "In", "In", "In", "In", "In", "In"], "cartesian_positions_angstrom": [[-5.879, 1.632, -17.332], [-4.008, 4.499, -17.026], [-10.185, 4.751, -16.948], [-0.904, 4.464, -16.95], [-0.598, 1.581, -15.683], [-10.678, 1.837, -17.458], [-7.074, 4.614, -16.948], [-8.357, 1.522, -15.499], [-3.674, 1.565, -15.178], [-11.924, 5.08, -14.243], [-8.626, 4.621, -14.159], [-4.039, 4.652, -14.082], [-10.748, 2.334, -13.832], [-6.24, 2.797, -13.746], [-1.636, 3.228, -13.305], [-8.353, 5.871, -11.564], [-4.153, 0.05, -11.538], [-6.282, 1.49, -11.522], [-2.029, 1.52, -11.425], [-10.458, 1.444, -11.434], [-0.03, 5.84, -11.439], [-4.168, 4.454, -9.433], [-8.332, 4.444, -9.429], [-6.255, 2.964, -9.427], [-10.412, 2.963, -9.389], [0.006, 4.401, -9.349], [-2.095, 2.958, -9.326], [-6.256, 1.49, -7.327], [-4.19, 5.895, -7.309], [-8.335, 5.902, -7.313], [-10.419, 1.476, -7.307], [-2.097, 1.457, -7.28], [0.01, 5.92, -7.288], [-10.436, 2.952, -5.218], [-6.262, 2.952, -5.218], [-2.087, 2.952, -5.218], [0.0, 4.428, -5.218], [-8.349, 4.428, -5.218], [-4.174, 4.428, -5.218], [-8.349, 0.0, -3.131], [-4.174, 0.0, -3.131], [0.0, 0.0, -3.131], [-10.436, 1.476, -3.131], [-6.262, 1.476, -3.131], [-2.087, 1.476, -3.131], [-6.262, 2.952, -1.044], [-2.087, 2.952, -1.044], [-10.436, 2.952, -1.044], [-8.349, 4.428, -1.044], [-4.174, 4.428, -1.044], [0.0, 4.428, -1.044], [-4.174, 0.0, 1.044], [0.0, 0.0, 1.044], [-8.349, 0.0, 1.044], [-6.262, 1.476, 1.044], [-2.087, 1.476, 1.044], [-10.436, 1.476, 1.044], [-2.087, 2.952, 3.131], [-10.436, 2.952, 3.131], [-6.262, 2.952, 3.131], [-4.174, 4.428, 3.131], [0.0, 4.428, 3.131], [-8.349, 4.428, 3.131], [0.0, 0.0, 5.218], [-8.349, 0.0, 5.218], [-4.174, 0.0, 5.218], [-2.087, 1.476, 5.218], [-10.436, 1.476, 5.218], [-6.262, 1.476, 5.218], [-10.446, 2.974, 7.281], [-0.02, 4.427, 7.307], [-8.342, 4.424, 7.303], [-2.102, 2.942, 7.315], [-6.253, 2.951, 7.308], [-4.175, 4.437, 7.318], [-8.337, 5.93, 9.368], [-0.032, 5.909, 9.392], [-10.451, 1.441, 9.323], [-4.185, -0.011, 9.425], [-2.108, 1.484, 9.428], [-6.253, 1.488, 9.411], [-10.442, 2.945, 11.344], [-8.376, 4.452, 11.428], [-4.199, 4.391, 11.498], [-12.513, 4.431, 11.464], [-2.084, 2.937, 11.551], [-6.311, 2.931, 11.535], [-4.243, 5.736, 13.699], [-12.055, 5.497, 13.789], [-8.89, 5.275, 13.838], [-1.832, 1.555, 14.054], [-6.671, 1.58, 14.045], [-10.278, 2.027, 14.012], [-2.006, 4.432, 15.351], [-6.442, 4.425, 15.414], [-12.135, 5.738, 17.366], [-9.105, 5.07, 17.078], [-8.614, 2.103, 16.526], [-12.029, 2.816, 16.206], [-5.444, 1.652, 16.858], [-2.391, 1.413, 17.011], [-4.174, 4.688, 17.47], [-12.03, 3.039, 19.256], [-1.502, -0.058, 19.835], [-2.636, 2.985, 19.593], [-4.345, 0.955, 21.21], [-5.88, 3.168, 19.568], [-6.97, 0.137, 19.196], [-8.997, 2.916, 19.537], [-10.324, 0.027, 20.007]]}, "structure_relaxed_in_r2scan": {"lattice_angstrom": [[0.0, 5.904, 0.0], [-12.523, 0.0, 0.0], [-1.69, -0.14, 39.32]], "species": ["In", "In", "In", "In", "In", "In", "In", "In", "In", "In", "In", "In", "In", "In", "In", "In", "In", "P", "P", "P", "In", "P", "P", "In", "In", "P", "In", "P", "In", "In", "P", "P", "In", "In", "In", "In", "P", "P", "P", "In", "In", "In", "P", "P", "P", "In", "In", "In", "P", "P", "P", "In", "In", "In", "P", "P", "P", "In", "In", "In", "P", "P", "P", "In", "In", "In", "P", "P", "P", "In", "P", "P", "In", "In", "P", "In", "In", "P", "In", "P", "P", "In", "P", "P", "P", "In", "In", "In", "In", "In", "In", "In", "In", "In", "In", "In", "In", "In", "In", "In", "In", "In", "In", "In", "In", "In", "In", "In", "In", "In"], "cartesian_positions_angstrom": [[-5.826, 1.514, -17.428], [-4.024, 4.441, -17.014], [-10.19, 4.745, -16.889], [-0.883, 4.385, -16.985], [-0.584, 1.54, -15.68], [-10.769, 1.857, -17.452], [-7.082, 4.525, -17.004], [-8.344, 1.566, -15.64], [-3.666, 1.621, -15.27], [-11.906, 5.069, -14.253], [-8.609, 4.704, -14.196], [-4.029, 4.704, -14.059], [-10.677, 2.351, -13.844], [-6.255, 2.81, -13.732], [-1.644, 3.163, -13.37], [-8.353, 5.894, -11.55], [-4.174, 0.058, -11.504], [-6.284, 1.504, -11.499], [-2.038, 1.507, -11.435], [-10.455, 1.445, -11.431], [-0.014, 5.849, -11.458], [-4.161, 4.445, -9.422], [-8.339, 4.441, -9.43], [-6.256, 2.97, -9.404], [-10.416, 2.958, -9.385], [0.004, 4.401, -9.365], [-2.086, 2.945, -9.338], [-6.258, 1.486, -7.317], [-4.185, 5.896, -7.312], [-8.339, 5.902, -7.32], [-10.423, 1.476, -7.302], [-2.093, 1.458, -7.279], [0.011, 5.913, -7.301], [-10.436, 2.952, -5.218], [-6.262, 2.952, -5.218], [-2.087, 2.952, -5.218], [0.0, 4.428, -5.218], [-8.349, 4.428, -5.218], [-4.174, 4.428, -5.218], [-8.349, 0.0, -3.131], [-4.174, 0.0, -3.131], [0.0, 0.0, -3.131], [-10.436, 1.476, -3.131], [-6.262, 1.476, -3.131], [-2.087, 1.476, -3.131], [-6.262, 2.952, -1.044], [-2.087, 2.952, -1.044], [-10.436, 2.952, -1.044], [-8.349, 4.428, -1.044], [-4.174, 4.428, -1.044], [0.0, 4.428, -1.044], [-4.174, 0.0, 1.044], [0.0, 0.0, 1.044], [-8.349, 0.0, 1.044], [-6.262, 1.476, 1.044], [-2.087, 1.476, 1.044], [-10.436, 1.476, 1.044], [-2.087, 2.952, 3.131], [-10.436, 2.952, 3.131], [-6.262, 2.952, 3.131], [-4.174, 4.428, 3.131], [0.0, 4.428, 3.131], [-8.349, 4.428, 3.131], [0.0, 0.0, 5.218], [-8.349, 0.0, 5.218], [-4.174, 0.0, 5.218], [-2.087, 1.476, 5.218], [-10.436, 1.476, 5.218], [-6.262, 1.476, 5.218], [-10.44, 2.977, 7.284], [-0.022, 4.422, 7.298], [-8.335, 4.424, 7.299], [-2.107, 2.942, 7.323], [-6.246, 2.951, 7.317], [-4.175, 4.448, 7.328], [-8.32, 5.923, 9.369], [-0.036, 5.914, 9.371], [-10.442, 1.428, 9.312], [-4.181, 0.002, 9.444], [-2.106, 1.501, 9.447], [-6.252, 1.505, 9.436], [-10.445, 2.942, 11.319], [-8.384, 4.451, 11.441], [-4.19, 4.445, 11.553], [-12.499, 4.446, 11.446], [-2.076, 2.98, 11.562], [-6.292, 2.978, 11.548], [-4.216, 5.78, 13.799], [-12.053, 5.495, 13.776], [-8.879, 5.403, 13.808], [-1.755, 1.59, 14.071], [-6.68, 1.57, 14.051], [-10.33, 2.15, 14.05], [-1.888, 4.463, 15.365], [-6.552, 4.408, 15.516], [-12.13, 5.593, 17.37], [-9.216, 5.086, 17.06], [-8.526, 2.133, 16.513], [-12.156, 2.637, 16.237], [-5.476, 1.523, 16.931], [-2.332, 1.231, 17.087], [-4.122, 4.551, 17.36], [-12.05, 3.087, 19.243], [-1.389, -0.097, 19.884], [-2.666, 2.921, 19.545], [-4.34, 0.906, 21.119], [-5.865, 3.223, 19.555], [-7.08, 0.093, 19.082], [-9.009, 2.938, 19.513], [-10.314, 0.089, 20.03]]}}, {"contact_face": "(001)", "contact_strains_percent": [5.1, -0.9], "area_angstrom2": 98.6, "formula": "In98P48", "electron_barrier_eV": 0.49, "hole_barrier_eV": 0.84, "interface_energy_J_per_m2": 0.43, "k_mesh": [4, 4, 1], "largest_force_eV_per_angstrom": 0.038, "relaxation_settled": true, "thickest_mixed_layer_angstrom": 0.0, "contact_atoms": 50, "contact_atoms_over_3.6_angstrom_from_the_semiconductors": 36, "structure_from_the_learned_potential": {"lattice_angstrom": [[8.349, 5.904, 0.0], [-8.349, 5.904, 0.0], [-0.675, 2.058, 39.199]], "species": ["In", "In", "In", "In", "In", "In", "In", "In", "In", "In", "In", "In", "In", "In", "In", "In", "In", "P", "In", "P", "In", "In", "P", "P", "P", "In", "P", "In", "P", "In", "In", "P", "P", "P", "In", "In", "P", "In", "P", "In", "In", "In", "In", "In", "P", "P", "P", "P", "In", "In", "In", "In", "P", "P", "P", "P", "In", "In", "In", "In", "P", "P", "P", "P", "In", "In", "In", "In", "P", "P", "P", "P", "In", "In", "In", "In", "P", "P", "P", "P", "In", "In", "In", "In", "P", "P", "P", "P", "In", "P", "In", "P", "In", "In", "P", "P", "P", "In", "In", "P", "In", "P", "In", "P", "P", "In", "P", "In", "P", "P", "In", "In", "In", "In", "In", "In", "In", "In", "In", "In", "In", "In", "In", "In", "In", "In", "In", "In", "In", "In", "In", "In", "In", "In", "In", "In", "In", "In", "In", "In", "In", "In", "In", "In", "In", "In"], "cartesian_positions_angstrom": [[0.237, 8.24, -16.082], [-3.08, 2.538, -15.997], [6.019, 5.229, -16.222], [2.021, 3.3, -16.223], [-6.374, 5.27, -16.291], [-4.015, 7.293, -15.783], [-1.316, 5.561, -15.665], [2.902, 6.446, -15.913], [-0.229, 1.508, -15.275], [4.161, 4.44, -13.989], [-0.015, 10.573, -13.982], [-4.187, 4.709, -14.095], [-1.985, 8.346, -13.839], [2.245, 8.47, -13.746], [-1.55, 3.439, -13.268], [1.472, 3.43, -13.21], [0.028, 5.65, -11.514], [2.087, 1.573, -11.492], [4.205, 5.918, -11.532], [-2.093, 1.601, -11.487], [-4.158, 5.956, -11.532], [-0.007, 0.098, -11.463], [-1.97, 7.299, -11.496], [2.035, 7.294, -11.479], [-4.197, 4.456, -9.437], [2.074, 8.862, -9.436], [0.009, 10.362, -9.418], [-2.047, 8.854, -9.436], [4.216, 4.436, -9.426], [-2.109, 2.969, -9.342], [2.117, 2.958, -9.347], [0.01, 4.395, -9.297], [2.102, 7.397, -7.327], [-2.088, 7.391, -7.327], [-4.168, 5.895, -7.312], [4.174, 5.892, -7.313], [6.255, 7.367, -7.29], [0.003, 11.81, -7.302], [-6.248, 7.366, -7.288], [0.008, 5.939, -7.275], [-2.087, 8.855, -5.218], [2.087, 2.952, -5.218], [2.087, 8.855, -5.218], [-2.087, 2.952, -5.218], [-4.174, 4.428, -5.218], [0.0, 10.331, -5.218], [0.0, 4.428, -5.218], [4.174, 4.428, -5.218], [0.0, 0.0, -3.131], [4.174, 5.904, -3.131], [-4.174, 5.904, -3.131], [0.0, 5.904, -3.131], [-2.087, 7.38, -3.131], [-6.262, 7.38, -3.131], [2.087, 7.38, -3.131], [6.262, 7.38, -3.131], [2.087, 2.952, -1.044], [-2.087, 2.952, -1.044], [-2.087, 8.855, -1.044], [2.087, 8.855, -1.044], [0.0, 10.331, -1.044], [4.174, 4.428, -1.044], [-4.174, 4.428, -1.044], [0.0, 4.428, -1.044], [4.174, 5.904, 1.044], [0.0, 5.904, 1.044], [-8.349, 5.904, 1.044], [-4.174, 5.904, 1.044], [-6.262, 7.38, 1.044], [6.262, 7.38, 1.044], [-2.087, 7.38, 1.044], [2.087, 7.38, 1.044], [-2.087, 2.952, 3.131], [2.087, 8.855, 3.131], [2.087, 2.952, 3.131], [-2.087, 8.855, 3.131], [4.174, 4.428, 3.131], [0.0, 4.428, 3.131], [0.0, 10.331, 3.131], [-4.174, 4.428, 3.131], [0.0, 5.904, 5.218], [-4.174, 5.904, 5.218], [4.174, 5.904, 5.218], [0.0, 0.0, 5.218], [6.262, 7.38, 5.218], [2.087, 7.38, 5.218], [-6.262, 7.38, 5.218], [-2.087, 7.38, 5.218], [2.08, 2.984, 7.279], [-4.171, 4.409, 7.283], [2.08, 8.857, 7.306], [-0.015, 10.32, 7.293], [-2.095, 8.84, 7.32], [-2.091, 2.938, 7.319], [-0.014, 4.438, 7.325], [4.18, 4.436, 7.322], [-6.274, 7.35, 9.307], [-4.17, 5.908, 9.337], [8.311, 5.911, 9.356], [-2.072, 7.381, 9.434], [0.019, 5.899, 9.434], [2.084, 7.394, 9.411], [4.147, 5.89, 9.432], [-2.127, 1.496, 9.446], [4.092, 4.357, 11.497], [2.06, 8.914, 11.468], [0.085, 4.34, 11.481], [-2.106, 3.0, 11.54], [-0.041, 10.395, 11.477], [-4.209, 4.514, 11.472], [-2.112, 8.841, 11.561], [2.088, 2.694, 11.537], [-4.847, 6.349, 13.192], [-7.843, 6.321, 13.238], [4.381, 5.749, 13.636], [0.151, 5.429, 13.809], [-1.928, 1.902, 14.161], [-2.189, 7.399, 14.054], [2.032, 7.684, 14.03], [2.063, 10.46, 15.361], [0.695, 2.929, 15.716], [-2.991, 9.818, 15.828], [-2.109, 4.771, 15.776], [4.198, 8.336, 16.166], [2.492, 5.445, 16.14], [-4.852, 7.409, 16.031], [-0.155, 8.288, 16.193], [7.716, 5.787, 16.179], [-0.35, 9.9, 18.861], [-6.979, 6.766, 18.334], [3.412, 3.575, 18.521], [2.207, 7.962, 18.574], [-4.386, 4.981, 18.04], [-2.478, 7.438, 18.437], [5.27, 6.192, 18.14], [-1.257, 2.878, 18.277], [0.118, 5.668, 18.159], [0.193, 7.627, 21.092], [1.952, 10.648, 20.899], [-4.233, 6.924, 21.062], [3.344, 5.903, 20.728], [4.653, 8.844, 20.339], [-1.47, 5.061, 20.992], [-2.69, 9.683, 20.954], [7.32, 6.568, 20.722], [1.091, 3.243, 20.47]]}, "structure_relaxed_in_r2scan": {"lattice_angstrom": [[8.349, 5.904, 0.0], [-8.349, 5.904, 0.0], [-0.796, 1.885, 39.128]], "species": ["In", "In", "In", "In", "In", "In", "In", "In", "In", "In", "In", "In", "In", "In", "In", "In", "In", "P", "In", "P", "In", "In", "P", "P", "P", "In", "P", "In", "P", "In", "In", "P", "P", "P", "In", "In", "P", "In", "P", "In", "In", "In", "In", "In", "P", "P", "P", "P", "In", "In", "In", "In", "P", "P", "P", "P", "In", "In", "In", "In", "P", "P", "P", "P", "In", "In", "In", "In", "P", "P", "P", "P", "In", "In", "In", "In", "P", "P", "P", "P", "In", "In", "In", "In", "P", "P", "P", "P", "In", "P", "In", "P", "In", "In", "P", "P", "P", "In", "In", "P", "In", "P", "In", "P", "P", "In", "P", "In", "P", "P", "In", "In", "In", "In", "In", "In", "In", "In", "In", "In", "In", "In", "In", "In", "In", "In", "In", "In", "In", "In", "In", "In", "In", "In", "In", "In", "In", "In", "In", "In", "In", "In", "In", "In", "In", "In"], "cartesian_positions_angstrom": [[0.274, 8.301, -16.159], [-3.098, 2.578, -15.955], [5.993, 5.381, -16.231], [2.253, 3.27, -16.268], [-6.382, 5.293, -16.349], [-3.932, 7.215, -15.803], [-1.188, 5.571, -15.54], [2.914, 6.554, -15.835], [-0.18, 1.604, -15.345], [4.139, 4.439, -14.025], [-0.029, 10.65, -14.072], [-4.228, 4.729, -14.11], [-1.955, 8.342, -13.864], [2.205, 8.494, -13.677], [-1.645, 3.344, -13.286], [1.394, 3.409, -13.272], [0.022, 5.623, -11.558], [2.063, 1.58, -11.517], [4.179, 5.876, -11.545], [-2.118, 1.545, -11.473], [-4.198, 5.952, -11.53], [-0.01, 0.074, -11.469], [-1.995, 7.276, -11.515], [2.019, 7.279, -11.446], [-4.203, 4.443, -9.436], [2.069, 8.85, -9.415], [-0.006, 10.342, -9.423], [-2.064, 8.832, -9.448], [4.192, 4.409, -9.427], [-2.116, 2.951, -9.342], [2.087, 2.941, -9.358], [-0.012, 4.391, -9.315], [2.094, 7.384, -7.314], [-2.093, 7.389, -7.325], [-4.173, 5.892, -7.318], [4.169, 5.879, -7.325], [6.247, 7.361, -7.285], [-0.005, 11.802, -7.313], [-6.258, 7.362, -7.288], [-0.003, 5.926, -7.291], [-2.087, 8.855, -5.218], [2.087, 2.952, -5.218], [2.087, 8.855, -5.218], [-2.087, 2.952, -5.218], [-4.174, 4.428, -5.218], [0.0, 10.331, -5.218], [0.0, 4.428, -5.218], [4.174, 4.428, -5.218], [0.0, 0.0, -3.131], [4.174, 5.904, -3.131], [-4.174, 5.904, -3.131], [0.0, 5.904, -3.131], [-2.087, 7.38, -3.131], [-6.262, 7.38, -3.131], [2.087, 7.38, -3.131], [6.262, 7.38, -3.131], [2.087, 2.952, -1.044], [-2.087, 2.952, -1.044], [-2.087, 8.855, -1.044], [2.087, 8.855, -1.044], [0.0, 10.331, -1.044], [4.174, 4.428, -1.044], [-4.174, 4.428, -1.044], [0.0, 4.428, -1.044], [4.174, 5.904, 1.044], [0.0, 5.904, 1.044], [-8.349, 5.904, 1.044], [-4.174, 5.904, 1.044], [-6.262, 7.38, 1.044], [6.262, 7.38, 1.044], [-2.087, 7.38, 1.044], [2.087, 7.38, 1.044], [-2.087, 2.952, 3.131], [2.087, 8.855, 3.131], [2.087, 2.952, 3.131], [-2.087, 8.855, 3.131], [4.174, 4.428, 3.131], [0.0, 4.428, 3.131], [0.0, 10.331, 3.131], [-4.174, 4.428, 3.131], [0.0, 5.904, 5.218], [-4.174, 5.904, 5.218], [4.174, 5.904, 5.218], [0.0, 0.0, 5.218], [6.262, 7.38, 5.218], [2.087, 7.38, 5.218], [-6.262, 7.38, 5.218], [-2.087, 7.38, 5.218], [2.095, 2.972, 7.291], [-4.156, 4.406, 7.284], [2.095, 8.85, 7.311], [-0.004, 10.31, 7.289], [-2.084, 8.828, 7.335], [-2.074, 2.934, 7.321], [0.002, 4.436, 7.322], [4.19, 4.431, 7.321], [-6.241, 7.328, 9.306], [-4.138, 5.879, 9.355], [8.343, 5.89, 9.358], [-2.05, 7.373, 9.456], [0.043, 5.893, 9.434], [2.111, 7.389, 9.414], [4.178, 5.88, 9.436], [-2.095, 1.477, 9.436], [4.151, 4.35, 11.512], [2.105, 8.909, 11.47], [0.138, 4.311, 11.47], [-2.043, 2.959, 11.539], [0.004, 10.4, 11.5], [-4.143, 4.486, 11.501], [-2.05, 8.826, 11.599], [2.166, 2.68, 11.531], [-4.787, 6.38, 13.166], [-7.841, 6.374, 13.241], [4.352, 5.729, 13.677], [0.16, 5.422, 13.777], [-1.996, 1.92, 14.218], [-2.112, 7.44, 14.161], [2.024, 7.698, 14.057], [2.064, 10.51, 15.3], [0.676, 2.86, 15.641], [-3.014, 9.852, 15.893], [-2.067, 4.735, 15.776], [4.097, 8.371, 16.18], [2.31, 5.483, 16.238], [-4.883, 7.531, 15.982], [-0.136, 8.395, 16.233], [7.678, 5.758, 16.154], [-0.449, 9.881, 18.898], [-6.987, 6.735, 18.226], [3.388, 3.643, 18.471], [2.136, 8.036, 18.605], [-4.404, 5.086, 17.826], [-2.524, 7.494, 18.491], [5.257, 6.256, 18.061], [-1.251, 2.89, 18.21], [0.014, 5.762, 18.338], [0.221, 7.543, 21.141], [1.903, 10.602, 20.817], [-4.224, 6.813, 21.101], [3.41, 6.053, 20.66], [4.645, 9.068, 20.216], [-1.474, 5.074, 21.164], [-2.842, 9.695, 20.928], [7.209, 6.563, 20.65], [1.062, 3.167, 20.376]]}}], "notes_on_the_results": {"notes": ["in cells 1 and 2 the thin contact has sheared, changed its structure or lost its order, as most atoms in its middle have left its crystal's sites, and the interface energy includes what that gained", "the learned potential has this contact's own cell up to 4% from r²SCAN's, so its choice of cells, and the strain energy that the interface energy rests on, are less sure"]}, "run_times": ["structure search with the learned potential PET-MAD, 8 runs (72 to 151 atoms): 340 to 835 s each on 16 vCPUs (AMD EPYC).", "r²SCAN relaxation in our DFT code, 4 runs (110 to 148 atoms): 116 to 494 s each on 16 vCPUs (AMD EPYC, Intel Xeon).", "r²SCAN single point in our DFT code (148 atoms): 534 s on 16 vCPUs (AMD EPYC).", "r²SCAN single point in our DFT code, 2 runs (110 to 148 atoms): 60 to 119 s each on 16 vCPUs (AMD EPYC).", "r²SCAN single point in our DFT code (146 atoms): 133 s on 60 vCPUs (AMD EPYC)."]}